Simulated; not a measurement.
{"formula": "YMgCuP2", "space_group": "P3m1", "property": "relaxed structure and formation energy", "method": {"name": "r²SCAN", "program": "dft", "known_error": "On compounds other than oxides and halides in our tests, it missed measured formation enthalpies by 0.06 eV per atom and volumes by 1.6% on average. Its competing phases and elements may have used any of our builds. Put on one zero, their energies agreed within 0.13 meV per atom in nine of ten, but about one magnetic run in fifty ended in another state."}, "notes": ["A learned potential took the relaxation's first steps, and DFT finished it. No distortion of lower symmetry was looked for, except any that an order of spins or orbitals brings, so the crystal may be unstable against one.", "The hull is built from a list of measured and predicted phases of these elements, in the same method. Most of those were relaxed by a learned potential and then loosely by DFT, which in a few left the potential's cell as it was.", "In our tests the cohesive energies of 22 transition metals missed by 0.4 eV per atom on average, and a compound carries its elements' errors in proportion.", "A label such as P1 counts that element's sites, in the structure's order.", "Our list of phases has no other structure of this formula, so none was compared."], "caution": "Some of these results are doubtful; see the notes after them.", "structure": {"cell": {"a": 4.022, "c": 6.752}, "sites": [["Y", "1a", 0, 0, 0], ["Mg", "1b", "1/3", "2/3", 0.3996], ["Cu", "1c", "2/3", "1/3", 0.6759], ["P", "1b", "1/3", "2/3", 0.767], ["P", "1c", "2/3", "1/3", 0.2575]], "relaxed_in": "r²SCAN", "before_relaxation": {"source": "a calculated one, made by putting other elements into a structure from the Materials Project or the Crystallography Open Database and relaxing it with the learned potential PET-OMat", "space_group": "P3m1", "cell": {"a": 4.039, "c": 6.71}, "sites": [["Y", "1a", 0, 0, 0], ["Mg", "1b", "1/3", "2/3", 0.3995], ["Cu", "1c", "2/3", "1/3", 0.6746], ["P", "1b", "1/3", "2/3", 0.7713], ["P", "1c", "2/3", "1/3", 0.258]]}}, "values": {"formation_energy_eV_per_atom": -1.059, "energy_above_hull_meV_per_atom": 0, "cohesive_energy_eV_per_atom": 4.36, "band_gap_eV": 0.39, "gap_is_direct": false, "least_direct_gap_eV": 1.45, "density_g_per_cm3": 4.19, "volume_Å3_per_atom": 18.92, "magnetic_order": "none", "dimensions_of_bonding": 3, "is_polar": true, "nearest_neighbours_Å": {"Cu–P": 2.4, "Mg–P": 2.48, "Y–P": 2.8}, "neighbours": {"Y": "6 P (3 at 2.80 and 3 at 2.90 Å) and 3 Cu at 3.19 Å [YP₆ octahedron]", "Mg": "4 P (1 at 2.48 and 3 at 2.51 Å) and 3 Cu at 2.98 Å [MgP₄ tetrahedron, angles 106 to 112°]", "Cu": "4 P (3 at 2.40 and 1 at 2.83 Å), 3 Mg at 2.98 Å and 3 Y at 3.19 Å [CuP₄ tetrahedron, uneven bonds, angles 105 to 114°]", "P1": "3 Cu at 2.40 Å, 1 Mg at 2.48 Å and 3 Y at 2.80 Å", "P2": "3 Mg at 2.51 Å, 1 Cu at 2.83 Å and 3 Y at 2.90 Å"}, "shortest_distances_of_other_pairs_Å": {"Y–Mg": 3.56}, "lowest_mixture_of_other_formulas": [{"formula": "Y2Cu3P3", "space_group": "Pnma", "share_of_atoms": 0.533, "formation_energy_eV_per_atom": -1.001, "structure_is_by_analogy": true}, {"formula": "Mg3P2", "space_group": "Ia-3", "share_of_atoms": 0.333, "formation_energy_eV_per_atom": -0.824, "structure_is_from": "the Materials Project"}, {"formula": "YP", "space_group": "Fm-3m", "share_of_atoms": 0.133, "formation_energy_eV_per_atom": -1.872, "structure_is_from": "the Materials Project"}], "energy_above_that_mixture_meV_per_atom": -1}, "notes_on_the_results": {"notes": ["With a gap as narrow as this crystal's, r²SCAN can put the wrong valley lowest, as it does in Ge.", "Through its 6 P, Y shares edges with 6 Y, 3 Mg and 3 Cu, and corners with 6 Mg and 6 Cu. Through its 4 P, Mg shares edges with 3 Y and 3 Cu, and corners with 6 Y and 6 Mg (Mg–P–Mg 106°). Through its 4 P, Cu shares edges with 3 Y and 3 Mg, and corners with 6 Y and 6 Cu (Cu–P–Cu 114°).", "The formation energy is relative to hcp Y (ferromagnetic in r²SCAN, unlike the real metal; the moments lower that metal by about 40 meV per Y atom), hcp Mg, fcc Cu and black P (measured enthalpies usually start from red P or else from white P, which lies higher).", "No moments survive from a start with parallel spins.", "The band gap is indirect, from Γ to L. The least direct gap lies at Γ.", "In r²SCAN, a gap as narrow as this crystal's is often half the real one, or less."]}, "run_times": {"relaxation_and_ground_state": ["The learned potential PET-MAD, first guess at the structure, which DFT may not use (5 atoms): 17 s on 4 vCPUs (AMD EPYC).", "r²SCAN single point, 3 runs (5 atoms): from 8 s (450 k-points) to 11 s (144 k-points, spin-polarised) on 4 vCPUs (AMD EPYC), summing to 29 s.", "r²SCAN relaxation (5 atoms, 243 k-points, 6 steps): 11 s on 4 vCPUs (AMD EPYC).", "r²SCAN single point with band energies, 3 runs (5 atoms, 288 k-points): from 8 s (bands at 28 k-points) to 15 s (bands at 174 k-points) on 4 vCPUs (AMD EPYC), summing to 31 s.", "Together these used 5.9 vCPU-minutes."]}}